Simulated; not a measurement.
{"formula": "Ag7Au3In2", "space_group": "Cmmm", "property": "orbital make-up of the electronic states", "method": {"name": "r²SCAN, with Löwdin's projections of the states", "program": "our DFT code", "known_error": "In our tests on 61 crystals, our DFT code and VASP agreed within 0.05 eV on a centre and 1 point on a share nine times in ten, but another choice of orbitals often changes a share by 10 to 60% of itself, and typically moves a centre by 0.1 eV, or by 0.3 for an early metal's d and 0.7 for a metal's p."}, "notes": ["Our DFT code projects the states on free atoms' orbitals, made orthogonal by Löwdin's method, and our own script averages over energy, so counts and shares are approximate.", "A shell's centre is the mean energy of the middle 80% of its filled states, over all its element's atoms, and its marks are the means around their 10% and 90% points. Its count includes its share of the bonds, so a formally empty shell has one too.", "Energies are from the Fermi level, and states are counted down to −12 eV, or −17 for In 5s and In 5p. A shell may have gaps between its marks, so its centre is a mean and needn't be a level. Weight in a distant band can pull a mark far out, and the centre too.", "Densities of states are of both spins, and are converged to about 5%, except beside narrow peaks and in dips. Those at the Fermi level are averaged over about 0.1 eV, so beside a steep edge they take in its tail.", "These states are calculated without spin–orbit coupling, which would split Au 5d and In 5p."], "caution": "Some of these results are doubtful; see the notes after them.", "values": {"filled_shells": {"Ag 4d": {"electrons_per_atom": 9.8, "centre_eV": -4.86, "lower_mark_eV": -6.2, "upper_mark_eV": -3.5}, "Au 5d": {"electrons_per_atom": 9.7, "centre_eV": -4.49, "lower_mark_eV": -6.2, "upper_mark_eV": -3.1}, "In 5s": {"electrons_per_atom": 1.5, "centre_eV": -5.6, "lower_mark_eV": -8.0, "upper_mark_eV": -1.2}, "In 5p": {"electrons_per_atom": 2.3, "centre_eV": -3.02, "lower_mark_eV": -6.4, "upper_mark_eV": -0.4}}, "states_at_the_fermi_level_per_eV_per_atom": 0.27, "mean_states_per_eV_per_atom_in_ranges_from_the_fermi_level": {"−1.5 to 0 eV": 0.28, "−0.3 to 0 eV": 0.29, "0 to 0.3 eV": 0.29, "0 to 1.5 eV": 0.3}, "shares_at_the_fermi_level_percent": {"In 5p": 31, "Ag 4d": 9, "Au 5d": 6, "In 5s": 6, "the rest": 48}, "states_at_the_fermi_level_per_eV_per_atom_of_its_element": {"Ag 4d": 0.041, "Au 5d": 0.067, "In 5s": 0.097, "In 5p": 0.49}}, "structure": {"cell": {"a": 3.932, "b": 29.319, "c": 4.102}, "sites": [["Ag", "2a", 0, 0, 0], ["Ag", "4i", 0, 0.2869, 0], ["Ag", "4i", 0, 0.4258, 0], ["Ag", "4j", 0, 0.0719, 0.5], ["Au", "2c", 0.5, 0, 0.5], ["Au", "4j", 0, 0.2126, 0.5], ["In", "4j", 0, 0.3562, 0.5]], "relaxed_in": "r²SCAN", "starting_structure": "a calculated one from the Alexandria database"}, "ground_state": {"method": "r²SCAN", "program": "our DFT code", "energy_above_hull_meV_per_atom": 101, "magnetic_order": "none"}, "notes_on_the_results": {"notes": ["Within 1.5 eV of the Fermi level the density of states, per eV and atom and averaged over about 0.1 eV, is highest (0.32) at +0.75 eV. Within 1.5 eV of the Fermi level it is lowest (0.26) at −0.85 eV.", "The rest of the states lies in shells that aren't named, such as most elements' outer s, or in no orbital, as between the atoms. At the Fermi level it is so large that the named shells are a poor description. Most metals' empty p shells aren't projected on, so their neighbours' counts and shares take in part of that weight.", "The remaining notes are on the crystal's structure and ground state.", "The crystal's relaxation began in space group C2/m with 12 atoms in the primitive cell, and ended within 0.03 Å of the higher symmetry of space group Cmmm."]}, "run_times": {"this_property": ["Our DFT code, r²SCAN single point with density of states (12 atoms, 9×9×9 k-mesh, 4,624-point k-mesh for the density of states): 3.7 min on 16 vCPUs (Intel Xeon)."]}}